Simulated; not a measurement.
{"material": "amorphous SiO₂/largely crystalline HfO₂ with an oxide layer of 75% Pb and 25% Sm", "family": "dipole layers between amorphous silica and largely crystalline hafnia", "design": {"dopant": "Pb", "codopant": "Sm", "share": 25}, "added_cations_1e14_per_cm2": {"Pb": 5.44, "Sm": 1.81}, "method": "Learned potentials made this structure. NEP89 quenched the two films, and PET-MAD relaxed them, and then, with every mass set to 25 u, melted the middle of the stack at 5000 K, held it at 3200 K for 4.5 ps, cooled it to 1400 K in 9 ps and then to 100 K, and relaxed it. r²SCAN in our DFT code at 500 eV (PAW, Γ point, dipole correction) then relaxed it for up to 12 steps, towards 0.12 eV/Å. Atoms tagged 0 stayed where the potentials put them, and those tagged 2 moved as one body. The undoped stacks' and crystalline oxides' values were calculated beforehand in our DFT code, with the same PAW files. A threshold shift is the vacuum step of a blank, which is the same stack with a layer of HfO₂, less this stack's. The learned potential is poor for open 4f shells, so it melted Y in place of Sm, and only the DFT relaxation tells the two apart. There Sm is trivalent, with its 4f electrons held in the core, so their levels are left out of the gap.", "check_against_measurements": "This method missed its check: for six elements, differences between mean shifts were 0.32 V off, where 0.25 was allowed and predicting no change gives 0.44. That supports a large change's direction, and not its size. The other quantities are unchecked. No measured shift was compared for Pb. No measured shift was compared for Sm.", "limits": "There is no silicon channel, gate metal or fixed charge, and the layer was put at the interface by hand. The potentials have no explicit long-range electrostatics. PET-MAD's energies favour large dipoles more than r²SCAN's do, so it probably exaggerates differences between layers. The slab's free faces can set its gap. The melt's height is fixed by an assumed volume for each oxide, which the added thickness mostly repeats.", "note": "This is one small glass. Its step scatters from glass to glass by 0.6 to 1.2 V, depending on the layer, so only the mean of many is a prediction. A state's shares are as our DFT code divides it among the atoms, and another division would give other shares.", "caution": "Some of these results are doubtful; see the notes after them.", "zero_of_the_shifts": "The blank only adds HfO₂ to HfO₂, which should shift nothing, yet its vacuum step lies 0.26 ± 0.05 V from that of the stack with no layer, for an unknown cause. So the zero of these shifts is unsure by about that much, and those from the blank were mostly more negative than the measured ones.", "threshold_shift_of_all_cells_V": {"mean": -0.701, "standard_error": 0.072, "cells": 126, "mean_from_the_stack_with_no_layer": -0.436}, "r2SCAN": {"vacuum_step_hafnia_less_silica_eV": -1.368, "slab_gap_eV": 3.687, "highest_filled_state_shares": {"O": 0.72, "Si": 0.01, "Hf": 0.02, "Sm": 0.01, "Pb": 0.24}, "lowest_empty_state_shares": {"O": 0.42, "Si": 0.01, "Hf": 0.04, "Sm": 0.02, "Pb": 0.51}, "threshold_shift_V": 0.37, "largest_force_left_eV_per_angstrom": 0.111, "dopants": {"Pb": {"effective_coordination_number": 3.39, "oxygen_bond_angstrom": 2.373, "share_of_its_oxygens_on_Si": 0.44, "share_of_its_oxygens_on_Hf": 0.5}, "Sm": {"effective_coordination_number": 5.71, "oxygen_bond_angstrom": 2.363, "share_of_its_oxygens_on_Si": 0.36, "share_of_its_oxygens_on_Hf": 0.55}}, "Si_O_Si_bridges": 45, "oxygens_on_one_Si": 6, "O_O_bonds": 0}, "structure_from_the_learned_potentials": {"cell_angstrom": [10.5, 10.5, 30.0], "elements": "O O Si Si Si Si O Si O O O Si O O O O O O O O Si Si Si Si O O O O O O O Si O O O O O O Si O Si O O O Si Si Si Si O O Si Si Si O O O Si O O O O O O Si Si Si O O O O O O Hf O O O Hf O Hf O O Hf Hf O Hf O O O O Hf O Hf Hf O O O O O O O O O O O O O O O O Hf O O Hf Hf O Hf O O O O Hf Hf Hf O Hf Hf Hf Hf O O O O O O Hf O O O O Hf Hf O O Hf Sm O O O Sm O Pb O O O Pb Pb O O Pb Pb Pb", "tags": "01000011111001110101001001000010001001101101101111101111101100010011000011211122222122212221112211222121211111121222211212121221121122211211212111111111111111111", "positions_angstrom": [[1.488, 1.186, 7.138], [3.8, 1.486, 10.137], [5.208, 3.607, 6.482], [2.001, 6.512, 8.703], [0.108, 1.765, 7.832], [2.524, 10.424, 6.912], [0.457, 3.594, 11.244], [8.25, 0.846, 12.164], [3.433, 3.002, 12.394], [4.118, 0.436, 12.519], [7.142, 2.006, 11.988], [10.142, 4.735, 8.132], [2.964, 9.984, 8.43], [10.098, 8.578, 10.052], [4.612, 9.498, 10.373], [7.965, 7.454, 13.221], [0.076, 7.246, 5.338], [5.784, 6.703, 11.734], [6.92, 10.474, 6.35], [6.144, 9.122, 12.473], [5.449, 0.636, 6.684], [6.545, 5.991, 6.623], [4.887, 5.373, 11.846], [3.738, 6.014, 6.347], [5.057, 3.62, 8.098], [6.717, 3.825, 10.05], [7.717, 6.801, 5.867], [5.443, 2.107, 6.005], [2.614, 6.814, 5.514], [1.752, 9.341, 5.98], [1.882, 7.203, 10.181], [5.653, 4.68, 9.161], [9.348, 0.839, 7.323], [1.266, 7.563, 7.706], [7.676, 7.838, 10.57], [9.539, 5.99, 7.311], [3.376, 6.123, 7.932], [3.595, 8.427, 12.657], [9.745, 4.648, 10.959], [9.103, 8.836, 6.453], [4.605, 9.481, 11.988], [0.18, 1.662, 9.459], [10.342, 3.314, 7.352], [9.744, 1.477, 12.045], [7.061, 3.574, 11.605], [9.23, 7.217, 6.267], [3.294, 1.605, 11.686], [6.968, 7.714, 12.0], [4.52, 5.104, 10.273], [9.228, 4.466, 9.434], [0.417, 1.981, 11.039], [4.172, 0.146, 9.309], [3.77, 7.235, 13.753], [8.491, 4.287, 11.928], [10.221, 6.145, 11.258], [0.59, 8.19, 12.502], [0.498, 7.583, 11.023], [7.96, 9.428, 8.547], [1.707, 1.202, 11.603], [8.197, 10.326, 10.932], [6.523, 4.466, 6.056], [3.907, 4.44, 5.919], [3.986, 0.092, 6.164], [8.546, 9.063, 9.996], [1.427, 7.761, 6.09], [8.323, 10.082, 7.121], [2.16, 3.573, 17.392], [5.178, 7.496, 14.588], [5.176, 6.732, 6.156], [1.083, 5.178, 8.743], [6.45, 5.825, 8.274], [5.37, 0.556, 8.304], [7.426, 1.466, 20.501], [3.018, 2.674, 19.663], [7.553, 4.319, 22.84], [0.59, 5.803, 18.901], [5.817, 9.505, 18.358], [9.716, 3.55, 17.412], [7.553, 8.1, 24.218], [0.558, 6.853, 22.637], [4.053, 4.325, 22.849], [5.804, 5.436, 23.123], [4.051, 8.103, 24.224], [9.289, 5.768, 20.92], [5.803, 0.191, 23.131], [0.553, 4.324, 22.849], [9.303, 1.554, 24.611], [5.636, 2.724, 20.618], [2.302, 1.559, 24.619], [4.053, 2.855, 24.242], [5.803, 1.556, 24.609], [0.564, 7.079, 20.519], [7.613, 7.188, 20.162], [0.144, 0.764, 18.673], [2.303, 9.251, 24.655], [2.303, 4.003, 24.662], [7.91, 3.248, 19.712], [5.867, 5.722, 20.986], [9.299, 3.999, 24.66], [0.556, 9.578, 22.839], [4.045, 1.606, 22.656], [6.445, 10.116, 16.426], [2.302, 6.809, 24.602], [4.341, 8.635, 17.345], [7.552, 1.601, 22.654], [7.578, 5.647, 18.87], [5.396, 3.424, 17.814], [2.329, 7.968, 20.18], [9.517, 8.217, 19.947], [6.018, 4.309, 19.46], [4.275, 1.919, 15.632], [4.041, 6.854, 22.638], [0.51, 2.051, 16.91], [0.555, 8.101, 24.224], [5.805, 9.247, 24.65], [2.303, 0.197, 23.136], [7.553, 9.574, 22.832], [7.487, 8.327, 18.428], [4.594, 0.691, 18.658], [4.051, 9.578, 22.839], [3.742, 2.237, 17.508], [0.553, 2.854, 24.243], [4.135, 1.282, 20.565], [9.304, 6.804, 24.591], [0.591, 1.418, 20.452], [9.303, 5.435, 23.123], [2.303, 5.441, 23.128], [4.002, 6.95, 20.529], [5.86, 0.208, 21.012], [5.806, 4.001, 24.661], [0.425, 3.363, 19.98], [2.295, 0.445, 21.013], [5.801, 6.807, 24.589], [0.555, 1.606, 22.656], [7.553, 2.852, 24.239], [2.242, 5.535, 21.047], [9.278, 0.687, 21.016], [9.302, 9.244, 24.649], [2.622, 7.153, 14.885], [9.385, 4.51, 19.089], [9.304, 0.191, 23.132], [5.571, 8.109, 19.996], [7.551, 6.848, 22.635], [2.149, 4.458, 19.281], [7.188, 8.924, 14.741], [2.247, 0.859, 17.091], [3.729, 5.803, 12.898], [9.47, 0.78, 16.342], [9.194, 9.657, 17.942], [8.178, 0.178, 13.637], [7.277, 1.759, 16.534], [9.211, 8.593, 15.602], [5.878, 4.247, 12.477], [4.014, 5.438, 19.139], [10.154, 6.969, 14.17], [4.175, 6.594, 16.545], [0.945, 2.181, 14.973], [7.492, 0.53, 18.694], [2.789, 3.499, 14.444], [10.444, 0.045, 14.344], [3.473, 10.195, 15.613]]}, "structure_after_r2SCAN": {"cell_angstrom": [10.5, 10.5, 30.0], "elements": "O O Si Si Si Si O Si O O O Si O O O O O O O O Si Si Si Si O O O O O O O Si O O O O O O Si O Si O O O Si Si Si Si O O Si Si Si O O O Si O O O O O O Si Si Si O O O O O O Hf O O O Hf O Hf O O Hf Hf O Hf O O O O Hf O Hf Hf O O O O O O O O O O O O O O O O Hf O O Hf Hf O Hf O O O O Hf Hf Hf O Hf Hf Hf Hf O O O O O O Hf O O O O Hf Hf O O Hf Sm O O O Sm O Pb O O O Pb Pb O O Pb Pb Pb", "tags": "01000011111001110101001001000010001001101101101111101111101100010011000011211122222122212221112211222121211111121222211212121221121122211211212111111111111111111", "positions_angstrom": [[1.488, 1.186, 7.138], [3.8, 1.488, 10.129], [5.208, 3.607, 6.482], [2.001, 6.512, 8.703], [0.108, 1.765, 7.832], [2.524, 10.424, 6.912], [0.491, 3.626, 11.225], [8.282, 0.863, 12.121], [3.479, 3.019, 12.382], [4.148, 0.445, 12.498], [7.157, 1.993, 11.889], [10.142, 4.735, 8.132], [2.964, 9.984, 8.43], [10.124, 8.556, 10.004], [4.634, 9.498, 10.356], [8.045, 7.502, 13.224], [0.076, 7.246, 5.338], [5.872, 6.676, 11.782], [6.92, 10.474, 6.35], [6.182, 9.135, 12.443], [5.449, 0.636, 6.684], [6.545, 5.991, 6.623], [4.937, 5.375, 11.861], [3.738, 6.014, 6.347], [5.057, 3.62, 8.098], [6.732, 3.833, 10.03], [7.717, 6.801, 5.867], [5.443, 2.107, 6.005], [2.614, 6.814, 5.514], [1.752, 9.341, 5.98], [1.905, 7.2, 10.179], [5.653, 4.68, 9.161], [9.348, 0.839, 7.323], [1.266, 7.563, 7.706], [7.707, 7.831, 10.566], [9.539, 5.99, 7.311], [3.376, 6.123, 7.932], [3.638, 8.423, 12.612], [9.767, 4.674, 10.964], [9.103, 8.836, 6.453], [4.645, 9.491, 11.966], [0.196, 1.668, 9.457], [10.342, 3.314, 7.352], [9.766, 1.525, 12.024], [7.085, 3.574, 11.578], [9.23, 7.217, 6.267], [3.322, 1.622, 11.681], [7.029, 7.726, 12.013], [4.548, 5.128, 10.289], [9.237, 4.492, 9.443], [0.449, 2.016, 11.026], [4.172, 0.146, 9.309], [3.802, 7.268, 13.741], [8.511, 4.282, 11.919], [10.243, 6.168, 11.284], [0.638, 8.26, 12.464], [0.523, 7.599, 11.014], [7.96, 9.428, 8.547], [1.728, 1.238, 11.617], [8.279, 10.313, 10.92], [6.523, 4.466, 6.056], [3.907, 4.44, 5.919], [3.986, 0.092, 6.164], [8.576, 9.046, 9.978], [1.427, 7.761, 6.09], [8.323, 10.082, 7.121], [2.124, 3.766, 17.332], [5.199, 7.542, 14.579], [5.176, 6.732, 6.156], [1.083, 5.178, 8.743], [6.45, 5.825, 8.274], [5.37, 0.556, 8.304], [7.382, 1.666, 20.455], [2.966, 2.875, 19.607], [7.504, 4.529, 22.789], [0.539, 5.996, 18.841], [5.773, 9.705, 18.364], [9.676, 3.762, 17.36], [7.504, 8.31, 24.168], [0.509, 7.063, 22.586], [4.004, 4.534, 22.798], [5.755, 5.645, 23.072], [4.002, 8.313, 24.174], [9.244, 5.94, 20.88], [5.754, 0.401, 23.081], [0.504, 4.534, 22.798], [9.254, 1.764, 24.561], [5.592, 2.921, 20.568], [2.253, 1.769, 24.568], [4.004, 3.065, 24.192], [5.754, 1.766, 24.558], [0.512, 7.255, 20.474], [7.545, 7.361, 20.137], [0.131, 1.03, 18.606], [2.254, 9.461, 24.605], [2.254, 4.213, 24.611], [7.864, 3.434, 19.649], [5.826, 5.909, 20.935], [9.25, 4.209, 24.61], [0.507, 9.788, 22.788], [3.996, 1.816, 22.605], [6.397, 10.32, 16.436], [2.252, 7.018, 24.552], [4.319, 8.809, 17.324], [7.502, 1.811, 22.603], [7.529, 5.835, 18.823], [5.341, 3.602, 17.768], [2.272, 8.156, 20.14], [9.45, 8.384, 19.952], [5.975, 4.496, 19.409], [4.31, 2.037, 15.615], [3.992, 7.064, 22.588], [0.46, 2.27, 16.841], [0.506, 8.311, 24.173], [5.756, 9.457, 24.6], [2.254, 0.407, 23.086], [7.504, 9.784, 22.782], [7.407, 8.489, 18.403], [4.519, 0.878, 18.616], [4.002, 9.788, 22.788], [3.689, 2.406, 17.458], [0.504, 3.064, 24.193], [4.082, 1.493, 20.519], [9.255, 7.014, 24.54], [0.546, 1.633, 20.404], [9.254, 5.645, 23.072], [2.254, 5.651, 23.077], [3.943, 7.139, 20.484], [5.807, 0.409, 20.954], [5.757, 4.211, 24.611], [0.371, 3.578, 19.95], [2.245, 0.66, 20.968], [5.752, 7.017, 24.539], [0.506, 1.816, 22.606], [7.504, 3.062, 24.189], [2.191, 5.723, 20.994], [9.238, 0.889, 20.959], [9.253, 9.454, 24.598], [2.639, 7.218, 14.858], [9.332, 4.705, 19.038], [9.256, 0.401, 23.081], [5.508, 8.305, 19.994], [7.502, 7.057, 22.584], [2.095, 4.649, 19.221], [7.204, 9.009, 14.783], [2.196, 1.042, 16.983], [3.783, 5.819, 12.914], [9.436, 1.011, 16.248], [9.201, 9.786, 17.863], [8.201, 0.248, 13.609], [7.196, 1.976, 16.521], [9.271, 8.71, 15.686], [5.907, 4.222, 12.478], [3.963, 5.631, 19.095], [10.252, 7.109, 14.195], [4.185, 6.743, 16.551], [0.91, 2.372, 14.887], [7.432, 0.72, 18.664], [2.8, 3.615, 14.397], [10.484, 0.252, 14.312], [3.489, 10.34, 15.584]]}, "notes_on_the_results": {"known_limit": "Where our DFT code holds a lanthanide's 4f shell in the core, it uses pslibrary's PAW files with an added f projector. That projector was set by agreement with VASP, so a repeat in VASP isn't wholly independent. "}, "run_times": ["melt and quench of 2 cells with the learned potential PET-MAD, 64 runs (161 atoms): 2,015 to 6,331 s each on 4 vCPUs (AMD EPYC, Intel Xeon).", "r²SCAN relaxation in our DFT code, 127 runs (161 atoms): 126 to 974 s each on 16 vCPUs (AMD EPYC, Intel Xeon).", "HSE06 single point in our DFT code, 4 runs (161 atoms): 677 to 1,255 s each on 16 vCPUs (AMD EPYC, Intel Xeon)."]}